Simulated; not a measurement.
{"formula": "Au2S", "space_group": "Pn-3m", "property": "phonon spectrum", "method": {"name": "harmonic phonons by finite displacements in r²SCAN", "program": "The DFT code for the forces and phonopy 4.13 for the interpolation, with our own scripts for the force constants and sums", "known_error": "In our tests of r²SCAN on insulators without moments, the highest optical frequency at Γ, without any longitudinal shift, was typically 1.3% from the measured one (91 crystals) and the entropy at 298 K 1.2% (62), with nine in ten within about 6 and 4%, but one soft polar mode was 30% too low."}, "notes": ["The force constants are from frozen waves at 6 distinct wavevectors, on a superlattice that is at least 18 Å across.", "The LO–TO splitting is from Born charges and ε∞ found by perturbation theory with r²SCAN.", "The sums over the modes are given whether or not the crystal survives to each temperature, and leave out anharmonicity and thermal expansion.", "An instability between the calculated wavevectors could be missed, as could a weak one to a uniform strain.", "The Debye temperature is that of a Debye spectrum with the same mean frequency, and can lie far from the usual one, which rests on the sound waves.", "The dispersion's lines are in the reciprocal axes of the conventional cell, and run from Γ up to the wave that doubles the primitive cell. A point with * is interpolated, which is least sure for the lowest branches, and can make a real mode imaginary. At ζ = 0 the longitudinal modes have their shift for that direction.", "The values leave out spin–orbit coupling.", "The remaining notes are on the crystal's structure and ground state.", "The gap in r²SCAN is typically 20 to 30% too narrow, by our tests.", "With spin–orbit coupling a gap in r²SCAN is usually too narrow, so it needn't be nearer the real one than the gap without."], "caution": "Some of these results are doubtful; see the notes after them.", "structure": {"origin_choice": 2, "cell": {"a": 5.279}, "sites": [["Au", "4b", 0, 0, 0], ["S", "2a", 0.25, 0.25, 0.25]], "relaxed_in": "r²SCAN", "starting_structure": "a measured one from the Crystallography Open Database"}, "values": {"has_imaginary_modes": null, "highest_frequency_cm-1": 405, "optical_frequencies_at_gamma_cm-1": [30, 30, 30, 72, 72, 96, 96, 96, 164, 374, 374, 374, 399, 399, 399], "frequencies_at_zone_boundary_cm-1": {"R": [7, 7, 7, 35, 35, 35, 82, 82, 89, 89, 89, 164, 374, 374, 374, 400, 400, 400], "X": [8, 8, 53, 53, 55, 55, 62, 62, 64, 64, 128, 128, 375, 375, 387, 387, 398, 398], "M": [8, 8, 50, 50, 60, 60, 60, 60, 63, 63, 129, 129, 374, 374, 389, 389, 398, 398]}, "dispersion_cm-1": {"(ζ, 0, 0)": {"ζ = 0": [0, 0, 0, 30, 30, 30, 72, 72, 96, 96, 96, 164, 374, 374, 374, 399, 399, 399], "ζ = 1/8*": [6, 6, 22, 31, 31, 32, 70, 72, 93, 93, 98, 161, 374, 374, 375, 398, 399, 399], "ζ = 1/4*": [9, 9, 36, 36, 37, 42, 66, 70, 84, 84, 104, 154, 375, 375, 379, 396, 399, 399], "ζ = 3/8*": [8, 8, 45, 46, 46, 56, 60, 68, 72, 72, 114, 142, 375, 375, 383, 392, 398, 398], "ζ = 1/2": [8, 8, 53, 53, 55, 55, 62, 62, 64, 64, 128, 128, 375, 375, 387, 387, 398, 398]}, "(ζ, ζ, 0)": {"ζ = 0": [0, 0, 0, 30, 30, 30, 72, 72, 96, 96, 96, 164, 374, 374, 374, 399, 399, 399], "ζ = 1/8*": [6, 9, 29, 32, 32, 38, 69, 71, 90, 93, 97, 159, 373, 375, 378, 396, 399, 400], "ζ = 1/4": [9, 21, 38, 39, 39, 57, 58, 67, 80, 86, 103, 147, 372, 377, 387, 387, 396, 402], "ζ = 3/8*": [9, 24, 46, 46, 47, 48, 62, 63, 73, 75, 120, 135, 373, 378, 383, 392, 395, 401], "ζ = 1/2": [8, 8, 50, 50, 60, 60, 60, 60, 63, 63, 129, 129, 374, 374, 389, 389, 398, 398]}, "(ζ, ζ, ζ)": {"ζ = 0": [0, 0, 0, 30, 30, 30, 72, 72, 96, 96, 96, 164, 374, 374, 374, 399, 399, 399], "ζ = 1/8*": [5, 5, 31, 37, 37, 38, 69, 69, 91, 91, 94, 157, 371, 378, 378, 396, 396, 402], "ζ = 1/4*": [2, 2, 33, 54, 54, 54, 59, 59, 87, 87, 91, 149, 369, 386, 386, 388, 388, 405], "ζ = 3/8*": [7, 7, 33, 35, 42, 42, 75, 75, 87, 87, 91, 157, 371, 378, 378, 397, 397, 403], "ζ = 1/2": [7, 7, 7, 35, 35, 35, 82, 82, 89, 89, 89, 164, 374, 374, 374, 400, 400, 400]}}, "density_of_states": {"bin_width_cm-1": 25, "percent_of_modes": [11, 16, 18, 11, 4, 4, 1, 0, 0, 0, 0, 0, 0, 0, 6, 22, 5]}, "mean_frequency_cm-1": 170, "mean_frequency_by_element_cm-1": {"Au": 75, "S": 361}, "debye_temperature_of_the_mean_frequency_K": 327, "widest_gap_cm-1": 205, "branch_groups": [{"branches": 12, "range_cm-1": [0, 164], "kinetic_energy_percent": {"Au": 96}}, {"branches": 6, "range_cm-1": [369, 405], "kinetic_energy_percent": {"S": 92}}], "zero_point_energy_meV_per_atom": 31.7, "vibrational_free_energy_meV_per_atom": {"50 K": 28, "100 K": 19, "200 K": -13, "298 K": -54, "600 K": -223, "1000 K": -507}, "vibrational_entropy_J_per_K_mol_atoms": {"50 K": 13.4, "100 K": 23.4, "200 K": 36.2, "298 K": 44.9, "600 K": 61.5, "1000 K": 74.1}, "isochoric_heat_capacity_J_per_K_mol_atoms": {"50 K": 12.6, "100 K": 16.3, "200 K": 20.8, "298 K": 22.7, "600 K": 24.3, "1000 K": 24.7}, "isochoric_specific_heat_at_298_K_J_per_g_K": 0.16, "mean_on_site_force_constant_N_per_m": {"Au": 126, "S": 262}, "rms_displacement_along_one_axis_at_298_K_Å": null, "rms_displacement_along_one_axis_at_0_K_Å": null}, "measured": ["The measured standard entropy is 46.41 J/(K·mol of atoms), at 298.15 K, from the measured heat capacity (Gurevich et al., Thermochimica Acta, 2004).", "A measured entropy includes any share of the spins and of the conduction electrons, and what expansion adds, which a value at a fixed volume leaves out.", "Measured: standard entropy 139.2 J/(mol K) (298.15 K, integrated calorimetric heat capacity).", "Measured: standard entropy 139.2 J/(mol K), or 46.41 J/(K·mol of atoms) (298.15 K, integrated calorimetric heat capacity).", "Measured: standard entropy 128 J/(mol K) (298.15 K, temperature dependence of solid-state galvanic cell EMF)."], "ground_state": {"method": "r²SCAN", "program": "dft", "energy_above_hull_meV_per_atom": 0, "magnetic_order": "none"}, "notes_on_the_results": {"notes": ["The optical frequencies at Γ are without the shift of the longitudinal modes, which takes none above the highest.", "The zone's boundary is listed only where a wave doubles the cell. The softest mode there has 94% of its kinetic energy on Au. Au moves furthest.", "A mode at Γ or on the zone's boundary is too soft, beside the calculation's noise, to be sure of its frequency or that it's real, so the displacements are unsettled and may be far off, and the sums at 50 to 200 K are less sure than the rest.", "The remaining notes are on the crystal's structure and ground state.", "Its volume ends 16% larger than in the measured structure from which it began, which is beyond the usual error."]}, "run_times": {"this_property": ["r²SCAN single point, 3 runs (6 atoms, 256 k-points): 8 to 23 s each on 4 vCPUs (AMD EPYC), summing to 53 s.", "r²SCAN single point, 11 runs: from 13 s (12 atoms, 128 k-points) to 36 s (24 atoms, 64 k-points) on 16 vCPUs (AMD EPYC), summing to 4.5 min.", "r²SCAN DFPT permittivity and Born charges with their ground state (6 atoms, 5×5×5 k-mesh, further k-points of its own for the field's response): 22 s on 4 vCPUs (Intel Xeon 6975P-C).", "phonopy, phonon spectrum and thermal properties from given force constants (6 atoms): 2 s on 4 vCPUs (AMD EPYC).", "phonopy, phonon density of states from given force constants (6 atoms): 3 s on 4 vCPUs (AMD EPYC).", "phonopy, phonon dispersion from given force constants (6 atoms): 2 s on 4 vCPUs (AMD EPYC).", "Together these used 78 vCPU-minutes."]}}